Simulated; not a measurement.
{"material": "amorphous ZrO₂ on 4H-SiC", "family": "amorphous insulators on GaN and silicon carbide", "design": {"channel": "4H-SiC", "host": "Zr", "guest": null, "share": 0.1, "nitrogen": 0}, "what": "one cell of amorphous ZrO₂", "formula": "Zr33O66", "method": "Quenched from the melt with the learned potential PET-MAD, which also gave the vibrations, and relaxed with its cell in r²SCAN (our DFT code). The gap with vibrations is from one snapshot, so its difference from the gap at rest is noisy. A gap is at Γ. It passes over one filled level for every 20 anions, and up to as many empty ones that are spread over fewer than ten atoms. The optical permittivity is from r²SCAN in VASP.", "check_against_measurements": {"summary": "Barriers for holes were compared with 18 photoemission values from three groups, mostly of simple oxides on GaN. A change of insulator within one group's values was 0.63 eV off, against 1.03 eV for predicting no change, but among the metal oxides alone it was hardly better than predicting no change. Barriers for electrons failed the same check (1.6 eV off, no better than no change), and oxynitrides, the interface's own dipole and the other properties are unchecked.", "properties": {"barrier for holes": {"bar": "missed, with an error in a change of 0.63 eV, where 0.5 was allowed and predicting no change gives 1.03", "least_change_taken_as_resolved": "0.65 eV"}}, "failed": {"barrier for electrons": "an error in a change of 1.63 eV, against a bar of 0.50 and 1.60 for predicting no change"}}, "known_limit": "Against 12 measured cases on GaN and SiC, ten of this method's conduction edges were within about 0.8 eV, as often high as low. MgO's was about 3 eV too low, and that of an oxide of Al and Ti 1.5 eV too high. So a change in the barrier for electrons between insulators was no better than predicting none.", "caveats": ["By our own rule, a cell is partly crystallised if its cations' strongest Bragg peak is over half a perfect crystal's. Glassy ones have 0.15 to 0.4 of it, and some lie between.", "The hybrid's gaps of these glasses can miss those of real films by about 2 eV either way. Silica's is 9.9 eV against a measured 8.9 (Afanas'ev and Stesmans, 2000), and MgO's barriers on GaN are 2.3 eV for holes and 0.1 for electrons, against a measured 1.2 and 2.8 (Supardan and colleagues, 2019)."], "quench_ps": 13.8, "partly_crystallised": false, "density_g_cm3": 5.424, "optical_permittivity_zz": 4.693, "gap_ev": {"r2scan": 4.135, "hse06": 5.217, "dielectric_dependent_pbe0": 5.633, "dielectric_dependent_pbe0_with_vibrations": 5.411}, "cations": {"Zr": {"anions_around": 6.636, "median_bond_angstrom": 2.138}}, "largest_force_left_ev_angstrom": 0.037, "structure_from_learned_potential": {"lattice_angstrom": [[10.76, 0.0, 0.0], [0.0, 10.76, 0.0], [0.0, 0.0, 10.76]], "sites_fractional": [["O", 0.7211, 0.967, 0.0065], ["Zr", 0.877, 0.9801, 0.8954], ["O", 0.1746, 0.4871, 0.9284], ["O", 0.6793, 0.9984, 0.2319], ["Zr", 0.3228, 0.0559, 0.2578], ["Zr", 0.3279, 0.0572, 0.5405], ["O", 0.8974, 0.1627, 0.6219], ["Zr", 0.71, 0.171, 0.6615], ["O", 0.3757, 0.6678, 0.2005], ["O", 0.2887, 0.2195, 0.6515], ["Zr", 0.2483, 0.3557, 0.5122], ["O", 0.0258, 0.1751, 0.3181], ["O", 0.9035, 0.6001, 0.6028], ["O", 0.4924, 0.7661, 0.43], ["O", 0.1605, 0.7264, 0.9504], ["Zr", 0.1124, 0.8158, 0.3395], ["Zr", 0.6592, 0.3997, 0.4661], ["Zr", 0.8027, 0.7316, 0.7337], ["O", 0.4068, 0.2734, 0.9828], ["Zr", 0.6213, 0.1408, 0.3463], ["O", 0.0922, 0.4344, 0.155], ["O", 0.2608, 0.5233, 0.6208], ["O", 0.7427, 0.7627, 0.5483], ["Zr", 0.923, 0.0795, 0.4544], ["O", 0.6018, 0.5303, 0.144], ["O", 0.3436, 0.4171, 0.1558], ["O", 0.7326, 0.7704, 0.3043], ["O", 0.284, 0.9622, 0.7167], ["O", 0.2041, 0.2287, 0.872], ["O", 0.6273, 0.8409, 0.7246], ["O", 0.9461, 0.289, 0.8347], ["O", 0.8765, 0.4668, 0.9561], ["Zr", 0.9106, 0.4552, 0.7511], ["O", 0.8364, 0.4555, 0.4133], ["O", 0.0519, 0.8235, 0.5213], ["O", 0.1813, 0.9243, 0.1796], ["O", 0.2497, 0.9442, 0.4042], ["O", 0.1422, 0.6833, 0.1803], ["O", 0.6025, 0.3297, 0.299], ["Zr", 0.2324, 0.5303, 0.2654], ["Zr", 0.0372, 0.0572, 0.1594], ["Zr", 0.7931, 0.8457, 0.1389], ["Zr", 0.4128, 0.6166, 0.5203], ["O", 0.4159, 0.9273, 0.1455], ["O", 0.4183, 0.5043, 0.8382], ["O", 0.2019, 0.1621, 0.1392], ["Zr", 0.0985, 0.9041, 0.6883], ["O", 0.4785, 0.0227, 0.4087], ["Zr", 0.9475, 0.3508, 0.301], ["Zr", 0.5611, 0.6839, 0.2499], ["O", 0.7983, 0.7738, 0.9166], ["O", 0.9563, 0.9084, 0.0599], ["O", 0.8704, 0.654, 0.1134], ["O", 0.0513, 0.0372, 0.8234], ["O", 0.6507, 0.2058, 0.0638], ["O", 0.6267, 0.5722, 0.3912], ["O", 0.8097, 0.216, 0.3847], ["Zr", 0.5666, 0.0367, 0.0736], ["Zr", 0.8136, 0.28, 0.986], ["O", 0.9076, 0.8877, 0.7263], ["O", 0.535, 0.4876, 0.5939], ["O", 0.7466, 0.364, 0.6617], ["Zr", 0.8163, 0.648, 0.4209], ["O", 0.3611, 0.4634, 0.4058], ["O", 0.4748, 0.1587, 0.2043], ["O", 0.1168, 0.4345, 0.402], ["O", 0.2327, 0.6711, 0.4213], ["Zr", 0.0744, 0.2025, 0.7265], ["Zr", 0.3841, 0.175, 0.8252], ["O", 0.9703, 0.6192, 0.8238], ["O", 0.2936, 0.1957, 0.4098], ["O", 0.1034, 0.067, 0.5728], ["O", 0.3864, 0.757, 0.9209], ["O", 0.5904, 0.2301, 0.5178], ["Zr", 0.5727, 0.437, 0.7755], ["O", 0.9949, 0.6588, 0.3725], ["Zr", 0.0303, 0.5973, 0.0127], ["O", 0.4949, 0.0132, 0.6417], ["Zr", 0.4529, 0.8722, 0.7827], ["O", 0.5431, 0.2506, 0.7617], ["O", 0.731, 0.0254, 0.5029], ["O", 0.4583, 0.022, 0.9079], ["O", 0.6468, 0.408, 0.9566], ["O", 0.0637, 0.3842, 0.6438], ["Zr", 0.2745, 0.6218, 0.8189], ["Zr", 0.5336, 0.3514, 0.1192], ["Zr", 0.601, 0.8893, 0.5288], ["Zr", 0.7253, 0.5938, 0.0002], ["O", 0.7634, 0.1256, 0.835], ["Zr", 0.2242, 0.3296, 0.0335], ["O", 0.6316, 0.7523, 0.0883], ["O", 0.8444, 0.345, 0.1585], ["O", 0.402, 0.7205, 0.6768], ["O", 0.9612, 0.9415, 0.3076], ["O", 0.1557, 0.7208, 0.6993], ["Zr", 0.0929, 0.6197, 0.5515], ["O", 0.7124, 0.573, 0.7989], ["Zr", 0.2872, 0.7873, 0.085], ["O", 0.9318, 0.1391, 0.0331]]}, "structure_after_r2scan": {"lattice_angstrom": [[10.416, 0.04, -0.032], [0.04, 10.916, -0.175], [-0.032, -0.175, 10.952]], "sites_fractional": [["O", 0.7169, 0.9474, 0.0047], ["Zr", 0.873, 0.9827, 0.8988], ["O", 0.1864, 0.481, 0.9534], ["O", 0.6877, 0.0017, 0.2262], ["Zr", 0.3222, 0.0507, 0.2582], ["Zr", 0.3249, 0.0726, 0.5381], ["O", 0.8876, 0.1449, 0.625], ["Zr", 0.6917, 0.1584, 0.6575], ["O", 0.3754, 0.6584, 0.181], ["O", 0.2861, 0.2313, 0.6534], ["Zr", 0.2407, 0.3635, 0.5188], ["O", 0.0186, 0.173, 0.3154], ["O", 0.8909, 0.6102, 0.6082], ["O", 0.4766, 0.7665, 0.3932], ["O", 0.1427, 0.7118, 0.9657], ["Zr", 0.112, 0.816, 0.3477], ["Zr", 0.6534, 0.3953, 0.4701], ["Zr", 0.7769, 0.7387, 0.7406], ["O", 0.4091, 0.2739, 0.9827], ["Zr", 0.6209, 0.1408, 0.3434], ["O", 0.0934, 0.4368, 0.1649], ["O", 0.2651, 0.536, 0.6204], ["O", 0.7175, 0.7689, 0.5566], ["Zr", 0.9174, 0.0809, 0.4538], ["O", 0.6118, 0.5199, 0.145], ["O", 0.3489, 0.4076, 0.1674], ["O", 0.7269, 0.7697, 0.3109], ["O", 0.2894, 0.9972, 0.7237], ["O", 0.1976, 0.2317, 0.874], ["O", 0.633, 0.8497, 0.7816], ["O", 0.9374, 0.2961, 0.8241], ["O", 0.9001, 0.4862, 0.9452], ["Zr", 0.9112, 0.4573, 0.7403], ["O", 0.8293, 0.4623, 0.4088], ["O", 0.0526, 0.8301, 0.5322], ["O", 0.1787, 0.9201, 0.1858], ["O", 0.2454, 0.9504, 0.407], ["O", 0.1398, 0.6839, 0.197], ["O", 0.6032, 0.3266, 0.2993], ["Zr", 0.2366, 0.5272, 0.2755], ["Zr", 0.032, 0.055, 0.1617], ["Zr", 0.7926, 0.8432, 0.1458], ["Zr", 0.4234, 0.6222, 0.509], ["O", 0.4159, 0.9268, 0.1373], ["O", 0.4212, 0.5209, 0.8323], ["O", 0.2004, 0.1547, 0.1392], ["Zr", 0.1022, 0.9163, 0.6925], ["O", 0.4726, 0.0231, 0.3995], ["Zr", 0.9444, 0.351, 0.3042], ["Zr", 0.5616, 0.6741, 0.2429], ["O", 0.8199, 0.7399, 0.9232], ["O", 0.9537, 0.9093, 0.0625], ["O", 0.8699, 0.6485, 0.1326], ["O", 0.0447, 0.0446, 0.821], ["O", 0.6571, 0.2029, 0.0606], ["O", 0.6088, 0.5727, 0.4021], ["O", 0.8057, 0.2252, 0.3933], ["Zr", 0.5663, 0.0379, 0.0666], ["Zr", 0.8174, 0.2806, 0.979], ["O", 0.9166, 0.8673, 0.7458], ["O", 0.5315, 0.4872, 0.5978], ["O", 0.7423, 0.3544, 0.6513], ["Zr", 0.8083, 0.6514, 0.4327], ["O", 0.3621, 0.464, 0.4078], ["O", 0.4744, 0.1548, 0.2026], ["O", 0.1133, 0.4312, 0.3963], ["O", 0.2351, 0.6719, 0.4286], ["Zr", 0.0721, 0.203, 0.7221], ["Zr", 0.3777, 0.1734, 0.8226], ["O", 0.0627, 0.5664, 0.756], ["O", 0.2886, 0.201, 0.4144], ["O", 0.1068, 0.0697, 0.5732], ["O", 0.3675, 0.7662, 0.908], ["O", 0.5767, 0.2283, 0.5128], ["Zr", 0.5735, 0.4354, 0.7719], ["O", 0.9907, 0.6663, 0.3903], ["Zr", 0.0357, 0.5853, 0.0503], ["O", 0.5115, 0.0186, 0.6358], ["Zr", 0.4456, 0.8761, 0.7814], ["O", 0.5377, 0.2525, 0.759], ["O", 0.7246, 0.0232, 0.4883], ["O", 0.4619, 0.0284, 0.9039], ["O", 0.6571, 0.4046, 0.9497], ["O", 0.0588, 0.3587, 0.6205], ["Zr", 0.2486, 0.6065, 0.8263], ["Zr", 0.5388, 0.3477, 0.1223], ["Zr", 0.5769, 0.8859, 0.5044], ["Zr", 0.7341, 0.5898, 0.0006], ["O", 0.7584, 0.1209, 0.8337], ["Zr", 0.227, 0.3221, 0.0416], ["O", 0.6338, 0.7429, 0.0883], ["O", 0.8549, 0.3492, 0.1487], ["O", 0.4523, 0.7736, 0.6213], ["O", 0.9574, 0.9392, 0.311], ["O", 0.1933, 0.7529, 0.7073], ["Zr", 0.0932, 0.643, 0.5736], ["O", 0.7246, 0.5627, 0.7922], ["Zr", 0.2846, 0.7842, 0.0834], ["O", 0.9322, 0.136, 0.0277]]}, "run_times": ["r²SCAN and HSE06 on the channel's crystal in our DFT code (8 atoms): 8 s on 16 vCPUs (Intel Xeon).", "melt, quench and vibrations of the glass with PET-MAD, 6 runs (99 atoms): 888 to 1,535 s each on 4 vCPUs (AMD EPYC, Intel Xeon).", "r²SCAN relaxation of the glass in our DFT code, 6 runs (99 atoms): 70 to 394 s each on 16 vCPUs (AMD EPYC, Intel Xeon).", "levels of the glass in our DFT code, once with HSE06 and twice with dielectric-dependent PBE0, 6 runs (99 atoms): 195 to 486 s each on 16 vCPUs (AMD EPYC, Intel Xeon).", "melt and quench of the insulator on the channel with PET-MAD, 10 runs (273 atoms): 609 to 1,631 s each on 16 vCPUs (AMD EPYC, Intel Xeon).", "r²SCAN relaxation of the stack in our DFT code, 10 runs (369 atoms): 152 to 483 s each on 16 vCPUs (AMD EPYC, Intel Xeon)."]}